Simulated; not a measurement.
{"formula": "TaNi2B2", "space_group": "I4/mmm", "property": "magnetic moments under pressure", "method": {"name": "r²SCAN, from cells of slightly less and more volume with the shape and atoms relaxed, at 0 K", "program": "dft", "known_error": "In our tests of r²SCAN on three strongly magnetic metals, the net moment's fall with pressure was within 12% of the measured one in two of them, but three times too small in YFe₂, and in 29 crystals whose d ln m/d ln V was 1 or more, another meta-GGA found no magnetic order in half, and typically differed by a factor of two in the rest."}, "notes": ["The values leave out spin–orbit coupling."], "caution": "The crystal's structure or ground state is in some doubt; see the notes after the results.", "structure": {"cell": {"a": 3.317, "c": 8.708}, "sites": [["Ta", "2a", 0, 0, 0], ["Ni", "4d", 0, 0.5, 0.25], ["B", "4e", 0, 0, 0.3993]], "relaxed_in": "r²SCAN", "starting_structure": "a calculated one from the Alexandria database"}, "values": {"log_moment_slope_with_log_volume": 3.25, "hydrostatic_bulk_modulus_GPa": 297}, "ground_state": {"method": "r²SCAN", "program": "dft", "energy_above_hull_meV_per_atom": 20, "magnetic_order": "antiferromagnetic", "kind_of_order_is_decided_in_this_method": false}, "notes_on_the_results": {"notes": ["With 2% less and more volume (steps of 0.02 in ln V), and the shape and atoms relaxed, in the same magnetic order, the pressure changes by +6.20 and −5.69 GPa, which is a bulk modulus of 297 GPa. Each 1% of volume changes a by 0.34% and c by 0.32%.", "The integral of the spin density's size, which is 0.07 μB per atom, changes by −6.66% when squeezed and by +6.34% when stretched, so d ln m/d ln V is 3.25.", "The remaining notes are on the crystal's structure and ground state.", "The magnetic order is undecided, since the lowest states are too close to rank with confidence. DFT often gives a metal weak moments that the real one lacks, so this one's may not be real."]}, "run_times": {"this_property": ["r²SCAN relaxation in a fixed cell, 8 runs (10 atoms, 972 k-points, spin-polarised): from 17 s (1 step) to 30 s (3 steps) on 16 vCPUs (AMD EPYC), summing to 3.1 min."]}}